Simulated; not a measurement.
{"formula": "Y2SbP", "space_group": "R-3m", "property": "Mössbauer parameters", "of": {"nucleus": "121Sb"}, "method": {"name": "r²SCAN+rVV10", "program": "dft", "known_error": "In our tests its isomer shifts missed 16 measured ones by 0.5 mm/s on average, and its quadrupole couplings missed 83 measured ones of various elements, three of them Sb's, by 10% in the median."}, "notes": ["The parameters are for atoms at rest. Velocities are for the γ ray of 37.13 keV. The coupling is eQVzz, for the ground level's tabulated quadrupole moment Q of −543 mb (Stone, IAEA, INDC(NDS)-0833, 2021).", "The isomer shift is against InSb, from the density at the nucleus by a straight line that is fitted to the measured shifts of 16 sites. In our tests that line put InSb itself at +0.47 mm/s, and not at zero. How well it ranks similar crystals hasn't been tested.", "Spin–orbit coupling is left out, which can move the gradients at and beside Sb. In our tests it moved some heavy elements' by next to nothing, and Bi's in Bi₂Se₃ by over half."], "structure": {"cell": {"a": 4.158, "c": 20.777}, "sites": [["Y", "6c", 0, 0, 0.2422], ["Sb", "3a", 0, 0, 0], ["P", "3b", 0, 0, 0.5]], "relaxed_in": "r²SCAN+rVV10", "starting_structure": "a calculated one from the Alexandria database"}, "values": {"sites": {"Sb": {"isomer_shift_mm_per_s": 1.37, "quadrupole_coupling_mm_per_s": 0.32, "Vzz_1e21_V_per_m2": -0.74, "asymmetry": 0, "Vzz_axis": "along c"}}}, "ground_state": {"method": "r²SCAN+rVV10", "program": "dft", "energy_above_hull_meV_per_atom": 38, "magnetic_order": "none"}, "notes_on_the_results": {"notes": ["By Löwdin's projections, Sb's valence shell holds 1.52 s and 3.96 p electrons, of which the p orbital along the axis of Vzz holds 1.33 electrons, and the two across it 1.31 each on average. These counts move charge from anions to cations, so they compare only between sites with like neighbours, and to about 0.03 electron. In our tests an imbalance of under 0.2 electron followed the gradient poorly. In a few test crystals an s electron was worth about −19 mm/s of shift, and a p electron +1."]}, "run_times": {"this_property": ["r²SCAN+rVV10 single point with electric field gradients, 2 runs (4 atoms): 8 s (4,000 k-points) and 15 s (10,976 k-points) on 16 vCPUs (AMD EPYC).", "r²SCAN+rVV10 single point (4 atoms, 2,048 k-points): 23 s on 4 vCPUs (AMD EPYC).", "Together these used 7.7 vCPU-minutes."]}}